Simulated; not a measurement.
{"formula": "Cs2NaFeCl6", "space_group": "Fm-3m", "property": "relaxed structure and ground state", "method": {"name": "PBEsol", "program": "dft", "in_general": "The crystal is relaxed with density functional theory in a plane-wave PAW code, using PBEsol, a GGA functional, with spin. DFT starts from a learned potential's guess (PET-MAD or PET-OMat) where that lies near the starting structure, and from the starting structure too where the guess goes far. A few collinear magnetic orders are tried wherever a moment survives, and the relaxation keeps the starting symmetry unless such an order lowers it. All this is at 0 K, for perfectly ordered crystals, without zero-point energy, spin–orbit coupling, a Hubbard U or long-range dispersion forces."}, "structure": {"cell": {"a": 10.26}, "sites": [["Cs", "8c", 0.25, 0.25, 0.25], ["Na", "4a", 0, 0, 0], ["Fe", "4b", 0.5, 0.5, 0.5], ["Cl", "24e", 0.2682, 0, 0]], "relaxed_in": "PBEsol", "starting_structure": "a measured one from the Crystallography Open Database", "before_relaxation": {"space_group": "Fm-3m", "cell": {"a": 10.34}, "sites": [["Cs", "8c", 0.25, 0.25, 0.25], ["Na", "4a", 0, 0, 0], ["Fe", "4b", 0.5, 0.5, 0.5], ["Cl", "24e", 0.2696, 0, 0]]}}, "values": {"volume_Å3_per_atom": 27.0, "density_g_per_cm3": 3.43, "formation_energy_eV_per_atom": -1.552, "band_gap_eV": 0.7, "least_direct_gap_eV": 0.7, "magnetic_order": "antiferromagnetic", "net_spin_moment_μB_per_formula_unit": 0.0, "largest_atomic_spin_moment_μB": 3.82}, "measured": ["Measured at 300 K: a = 10.340 Å (Wei et al., Journal of Materials Chemistry C, 2017; COD 7236989). The relaxed volume is 2.3% smaller. In the measured cell, the relaxed fractional coordinates put every atom within 0.02 Å of its measured place."], "notes_on_the_results": {"notes": ["Relaxed Cs₂NaFeCl₆: space group Fm-3m, 10 atoms in the primitive cell, 27.00 Å³ per atom, 3.43 g/cm³", "Neighbours: Cs has 12 Cl at 3.63 Å [CsCl₁₂ cuboctahedron]. Na has 6 Cl at 2.75 Å [NaCl₆ octahedron]. Fe has 6 Cl at 2.38 Å [FeCl₆ octahedron]. Cl has 1 Fe at 2.38 Å, 1 Na at 2.75 Å and 4 Cs at 3.63 Å.", "Formation energy: −1.552 eV per atom, from bcc Cs (space group Im-3m), bcc Na (space group Im-3m), hcp Fe (space group P6_3/mmc, antiferromagnetic in PBEsol, unlike the real metal; PBEsol puts this form 37 meV per atom lower than bcc Fe) and Cl₂ molecules.", "Magnetism: antiferromagnetic, with no net moment. Spins are opposed in 2/3 of the Fe–Fe pairs at 7.25 Å and in none at 10.26 Å. The spins form alternating (100) layers, 5.1 Å apart. The moments within atomic spheres, whose radii are about 0.4 of each atom's shortest bond and so grow with it, are Fe ±3.82, Cl ±0.11 μB.", "This is the lowest state found from four collinear starts. On the structure relaxed from parallel spins, rougher runs with fewer k-points give the states these energies in meV per Fe, by the share of Fe–Fe pairs that are opposed: this order (2/3 at 7.25 Å), −11.8; half at 7.25 Å, −9.0; parallel, 0; no moments, +1213. With the full k-points, and relaxed only where that promised a gain, this state lies 11.7 meV per Fe below parallel spins. This order promised next to none, so its structure is the one to which the parallel start relaxed. In the list, the state at +1213 is a metal.", "Band gap (PBEsol): 0.70 eV, direct. That is in the zone of the magnetic cell, which is twice as large as the crystal's primitive cell and folds its bands."]}, "run_times": {"this_calculation": ["PBEsol single point, 8 runs: from 5 s (10 atoms, 4×4×4 k-mesh, light settings) to 26 s (20 atoms, 108 k-points, spin-polarised) on 4 vCPUs, summing to 80 s.", "PBEsol relaxation (10 atoms, 4×4×4 k-mesh, spin-polarised, 5 steps): 14 s on 4 vCPUs (Intel Xeon).", "PBEsol single point with band energies, 2 runs (20 atoms, 108 k-points, spin-polarised): 11 s (bands at 13 k-points) and 16 s (bands at 49 k-points) on 16 vCPUs (Intel Xeon).", "Together these used 13 vCPU-minutes."]}}